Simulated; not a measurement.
{"formula": "Ba2YCu3O7", "space_group": "Pmmm", "property": "the elastic constants, and the bulk, shear and Young's moduli", "method": {"name": "small strains, starting from the crystal as relaxed in revPBE+D3", "program": "our DFT code", "run_in": "revPBE+D3", "as_run": ["Our DFT code strained the relaxed crystal, in revPBE+D3."], "by_quantity": ["bulk modulus: revPBE+D3, Hill's mean"], "in_general": "The cell is strained slightly along each independent direction, its atoms are relaxed, and the elastic constants are read from the stresses, in the ground state's own method and magnetic order. The moduli are Hill's means for a dense polycrystal at 0 K. They say how a perfect crystal gives at first, and nothing of when it yields or breaks. Our DFT code, VASP or ABINIT gives the forces and stresses, and our own scripts fit the constants to them. Outside our DFT code they also relax the atoms, and they correct VASP's stress for its cutoff."}, "notes": ["Our DFT code strained the relaxed crystal, in revPBE+D3."], "values": {"bulk_modulus_in_GPa": 117, "shear_modulus_in_GPa": 59, "Young's_modulus_in_GPa": 151}, "structure": {"cell": {"a": 3.806, "b": 3.903, "c": 11.611}, "sites": [["Ba", "2q", 0, 0, 0.3188], ["Y", "1a", 0, 0, 0], ["Cu", "1h", 0.5, 0.5, 0.5], ["Cu", "2t", 0.5, 0.5, 0.1466], ["O", "1d", 0.5, 0, 0.5], ["O", "2r", 0, 0.5, 0.1206], ["O", "2s", 0.5, 0, 0.1225], ["O", "2t", 0.5, 0.5, 0.3382]], "relaxed_in": "revPBE+D3", "starting_structure": "a measured one from the Crystallography Open Database"}, "notes_on_the_results": {"notes": ["Elastic constants in GPa (atoms relaxed under strains of about 2%, x along a and y in the plane of a and b): C₁₁ = 220, C₁₂ = 117, C₁₃ = 63.9, C₂₂ = 238, C₂₃ = 60.4, C₃₃ = 156, C₄₄ = 51.6, C₅₅ = 42.7, C₆₆ = 85.7.", "A polycrystal, by Hill's mean: bulk modulus 117 GPa, shear modulus 58.7 GPa, Young's modulus 151 GPa, Poisson's ratio 0.29."]}, "run_times": {"this_calculation": ["Our DFT code, revPBE+D3 relaxation in a fixed cell for the elastic constants, 6 runs (13 atoms, 1,836 k-points): from 2.5 min (7 steps) to 6.1 min (6 steps) on 16 vCPUs, summing to 22 min."]}}